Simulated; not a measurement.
{"formula": "Sr2AgZnF8", "space_group": "P-1", "property": "magnetic ordering temperature, exchange couplings and magnons", "method": {"name": "r²SCAN fit to collinear orders' energies, with a classical Monte Carlo", "program": "The DFT code and UppASD 6.0.2", "known_error": "Our tests had too few crystals with such spins to give its error."}, "notes": ["These values belong to the calculated collinear order, which may well not be the real one, and another order would have others.", "The couplings are from the energies of collinear orders, with the relaxed crystal held. 14 runs were made, in cells of up to 24 atoms. The k-meshes have 30 to 36 points.", "The model leaves out anisotropy, which can hold a collinear order against a small gain.", "The Curie–Weiss temperature is much rougher than an ordering temperature, and can have the wrong sign where couplings compete.", "A coupling's neighbours are the number of such pairs that an atom of its first site has, on average.", "With the same couplings, quantum spins S would have mean-field and Curie–Weiss temperatures (S + 1)/S times as large as these classical ones.", "The remaining notes are on the crystal's structure and ground state.", "r²SCAN can choose the wrong magnetic order, or give one to a crystal that really has none."], "caution": "Some of these results are doubtful; see the notes after them.", "structure": {"cell": {"a": 4.097, "b": 5.474, "c": 8.124, "alpha": 82.49, "beta": 88.67, "gamma": 82.14}, "sites": [["Ag", "1a", 0, 0, 0], ["Sr", "2i", 0.4995, 0.4957, 0.2561], ["Zn", "1b", 0, 0, 0.5], ["F", "2i", 0.0534, 0.2351, 0.3015], ["F", "2i", 0.0553, 0.2362, 0.7769], ["F", "2i", 0.4086, 0.7732, 0.4719], ["F", "2i", 0.4328, 0.7561, 0.9762]], "relaxed_in": "r²SCAN", "starting_structure": "a calculated one from the Alexandria database"}, "values": {"curie_temperature_K": null, "mean_field_temperature_K": null, "curie_weiss_temperature_K": 2.8, "model_keeps_the_order": false, "magnon_bandwidth_meV": null, "mean_spins_with_what_they_induce_μB": {"Ag": 1.0}, "chief_couplings": [{"pair": "Ag–Ag", "distance_Å": 4.1, "neighbours": 2, "J_meV": 0.49}, {"pair": "Ag–Ag", "distance_Å": 5.47, "neighbours": 2, "J_meV": -0.01}, {"pair": "Ag–Ag", "distance_Å": 6.37, "neighbours": 2, "J_meV": -0.12}]}, "ground_state": {"method": "r²SCAN", "program": "dft", "energy_above_hull_meV_per_atom": 61, "magnetic_order": "ferromagnetic", "kind_of_order_is_decided_in_this_method": false}, "notes_on_the_results": {"notes": ["They are fitted to E = −Σ J e·e over pairs of unit vectors, so a positive J favours parallel spins. There are 4 couplings, out to 8.1 Å, which take in those of longer bonds. Of the couplings, 1 is too small to tell from none, and taken as none. The fit has no separate term for one bond within that reach, at 7.27 Å, so its coupling is either missing or taken in by others. The fit misses the energies by 0.00 meV per spin, where those energies span 1.2 meV per spin. Divalent silver is like divalent copper, for which KCuF₃ came out over four times too warm, and it has hardly been tested here. One of the orders lies 0.25 meV per spin below the calculated order.", "All of one atom's couplings add up to: Ag +0.74 meV.", "Cooled in UppASD, the model ends in a spiral or canted state, 0.25 meV per spin below this order. That gain is 40.1% of the cooled state's energy. In that state the Ag–Ag pairs at 5.47 Å that are parallel in this order have a mean cosine of −1.00, and the Ag–Ag pairs at 6.37 Å that are parallel in this order have a mean cosine of −1.00.", "In a classical Monte Carlo (UppASD) the cooled state orders at 1.7 K, against 4.8 K in mean field. Since that state isn't the collinear order that was calculated, neither of its temperatures is given as a value. In one direction its order has next to no stiffness, since its layers or chains are hardly coupled or since couplings cancel, and a lone layer or chain of such spins never quite orders. So the Monte Carlo's figure is only an estimate: the temperature at which the order spreads across the finite sample that was simulated, or across one of its layers. Whether and where the real crystal orders would depend on its anisotropy and on quantum fluctuations, which are left out.", "The remaining notes are on the crystal's structure and ground state.", "The magnetic order is undecided, since the lowest states are too close to rank with confidence.", "The gap depends on the order: in r²SCAN and on the same k-points, another state, with opposed spins and no net moment, has a gap that is 0.08 eV wider.", "Without a U, the gap in r²SCAN of a compound with moments on an open d shell can be several times too narrow."]}, "run_times": {"this_property": ["r²SCAN single point, 14 runs (24 atoms, spin-polarised): from 8 s (30 k-points) to 15 s (36 k-points) on 16 vCPUs (AMD EPYC), summing to 2.5 min.", "UppASD, classical Heisenberg Monte Carlo temperature scan with the model's ground state (1 spin and 3 couplings per cell, supercells of some thousands of spins): 45 s on 16 vCPUs (AMD EPYC).", "Together these used 52 vCPU-minutes."]}}